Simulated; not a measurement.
{"formula": "Mg3Ga11", "space_group": "Immm", "property": "Bader charges", "method": {"name": "r²SCAN, with Bader's analysis of the density", "program": "our DFT code", "known_error": "In our tests on over 100 crystals, our DFT code's and VASP's mean charges of an element differed by 0.01 e in the median, and by about 0.3 e at most, in perchlorates, where our DFT code's match a calculation with all the electrons."}, "notes": ["Sites are numbered by element in the order of the structure's list, and are given only where an element's atoms differ by 0.05 e or more.", "A Bader charge is not an oxidation state: in a salt it's usually smaller, and in an alloy it also counts how the atoms share the space.", "Our own script averages the atoms' charges, and gives any maximum of the density on a bond between two like atoms of a non-metal or metalloid to those atoms.", "Electrons between the atoms, as in an electride, count as an atom's unless the density has a maximum there."], "caution": "The crystal's structure or ground state is in some doubt; see the notes after the results.", "values": {"mean_charges_e": {"Mg": 1.53, "Ga": -0.42}, "charges_of_unlike_sites_e": {"Ga1": -0.45, "Ga2": -0.26, "Ga3": -0.2, "Ga4": -0.71}, "mean_basin_volumes_Å3": {"Mg": 7.5, "Ga": 21.4}}, "structure": {"cell": {"a": 4.031, "b": 10.782, "c": 11.869}, "sites": [["Mg", "2a", 0, 0, 0], ["Mg", "4i", 0, 0, 0.3062], ["Ga", "2d", 0.5, 0, 0.5], ["Ga", "4h", 0, 0.1886, 0.5], ["Ga", "8l", 0, 0.2812, 0.15], ["Ga", "8l", 0, 0.3816, 0.3497]], "relaxed_in": "r²SCAN", "starting_structure": "a calculated one from the Alexandria database"}, "ground_state": {"method": "r²SCAN", "program": "our DFT code", "energy_above_hull_meV_per_atom": 87, "magnetic_order": "none"}, "notes_on_the_results": {"notes": ["The remaining notes are on the crystal's structure and ground state.", "The crystal's relaxation moved far from the starting structure."]}, "run_times": {"this_property": ["Our DFT code, r²SCAN single point with Bader charges (14 atoms, 375 k-points): 15 s on 16 vCPUs (AMD EPYC)."]}}